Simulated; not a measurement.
{"formula": "Si", "space_group": "Fd-3m", "property": "large polarons", "method": {"name": "r²SCAN, by Fröhlich's model and Feynman's solution of it, from the band masses, the Born charges and the vibrations at Γ", "program": "dft", "known_error": "In our tests on six simple semiconductors and halides, the electrons' coupling lay within 20% of the value that follows from measurements in five (listed by Devreese, arXiv:cond-mat/0004497) and was half of it in CuCl (whose measured phonon we took from memory), and holes, edges of d or f bands and compounds of Pb, Bi or Po weren't tested."}, "notes": ["Masses are in electron masses, at the polar phonons' energy from each band edge, and α is the Fröhlich coupling. The model leaves out short-range forces, which can trap a carrier whatever its α.", "The remaining notes are on the crystal's structure and ground state.", "A crystal with this formula and space group has been made, but this one began from another, predicted structure, and needn't have the same arrangement of atoms.", "The gap in r²SCAN is typically 20 to 30% too narrow, by our tests."], "structure": {"origin_choice": 2, "cell": {"a": 14.684}, "sites": [["Si", "8a", 0.125, 0.125, 0.125], ["Si", "32e", 0.217, 0.217, 0.217], ["Si", "96g", 0.0675, 0.0675, 0.3705]], "relaxed_in": "r²SCAN", "starting_structure": "a calculated one from the Open Quantum Materials Database"}, "values": {"electron_frohlich_coupling": null, "electron_polaron_binding_meV": null, "electron_polaron_mass_m_e": null, "hole_frohlich_coupling": 0.001, "hole_polaron_binding_meV": 0.037, "hole_polaron_mass_m_e": 0.45, "mean_longitudinal_polar_phonon_meV": 35}, "ground_state": {"method": "r²SCAN", "program": "dft", "energy_above_hull_meV_per_atom": 82, "magnetic_order": "none"}, "notes_on_the_results": {"notes": ["ε∞ is 9.28 and ε₀ is 9.29, and 1/ε∞ − 1/ε₀, as a mean over directions, is 0.0000733. The longitudinal polar modes that screen most lie between 25 and 48 meV.", "Electrons, at Γ: the conductivity mass is 0.98, and α uses ⟨√m⟩² = 0.73, over 3 bands. Summed over the polar modes, α is 0.00, and with a mean phonon of 35 meV the length √(ħ/2mω) is 12.2 Å. The polaron is bound by 0.044 meV, and its mass is 0.98. By direction and band, the masses run from about 0.43 to 1.6 or more, so one mass stands for them only roughly. None of these numbers for the electrons counts as a value, since in r²SCAN another valley at L, or a flat stretch of the band, lies within 0.05 eV of their edge, and the model leaves that out.", "Holes, at L: the conductivity mass is 0.45, and α uses ⟨√m⟩² = 0.53. Summed over the polar modes, α is 0.00, and with a mean phonon of 35 meV the length √(ħ/2mω) is 14.4 Å. The polaron is bound by 0.037 meV, and its mass is 0.45. With the band's anisotropy, the coupling is taken to add to the polaron's mass as α = 0.00 would in a round band. By direction and band, the masses run from about 0.32 to 2.0 or more, so one mass stands for them only roughly.", "The remaining notes are on the crystal's structure and ground state.", "Another structure of this formula, a measured one (COD 4104917) in space group Fd-3m too but with its atoms arranged differently, lies 82 meV per atom below the crystal."]}, "run_times": {"this_property": ["r²SCAN DFPT Γ-point phonons, permittivity and Born charges with their ground state (34 atoms, 3×3×3 k-mesh, further k-points of its own for the field's response): 51 s on 16 vCPUs (AMD EPYC).", "r²SCAN single point with band energies, 2 runs (34 atoms, 16 k-points): 19 s (bands at 42 k-points) and 23 s (bands at 49 k-points) on 16 vCPUs (AMD EPYC).", "r²SCAN single point with band energies, 2 runs (34 atoms, 16 k-points, bands at 3 k-points): 11 to 13 s each on 4 vCPUs (AMD EPYC).", "Together these used 26 vCPU-minutes."]}}